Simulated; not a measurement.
{"property": "adsorption energy", "adsorbate": "HNCO", "adsorbate_name": "isocyanic acid", "adsorbate_formula": "CHNO", "surface": "bare Cu(111)", "series": ["Adsorption of HNCO on the metals, nitrides and oxides that meet in selective deposition, changing the surface"], "definition": "The energy of the slab with one adsorbate, less those of the relaxed clean slab and the free adsorbate, so that a negative one means binding. It has no zero-point, thermal or spin–orbit term.", "method": "Plane-wave PAW DFT, with a dipole correction and Gaussian smearing of 0.2 eV, extrapolated to none. r²SCAN+rVV10 relaxed the slabs at a cutoff of 570 eV with a shifted 2×2 mesh, and their energies are single points with a shifted 4×4 mesh. rev-vdW-DF2 and vdW-DF2 each relaxed the lowest structure and its references again, with no search of its own (so a looser form may be lower in it) and with the slab scaled to its own lattice, at 510 eV (570 for vdW-DF2). The free adsorbate is in a box, at Γ with 0.01 eV of smearing. The DFT code's cutoffs are the middle of a smooth edge, and its single points have its search for lower electronic states. The slab's runs have no spin.", "slab": "The slab was cut from the bulk crystal, with 4 atomic layers. The lowest 2 are held at the bulk's places. Its cell has 64 Cu, and one adsorbate on one side, which is 1.14 per nm².", "search": "The learned potential PET-MAD with D3 and another learned potential proposed poses from 208 starts and 48 further moves. DFT took a few steps in 10 trials, and went on to relax 5. The search was for the whole molecule, and didn't look for its reactions, whose products may lie much lower. Starts were put in contact, so a barrier may lie between the gas and a structure here.", "known_errors": "Against 16 measured energies of NH₃ and small organic molecules on Cu, Ag, Au and Pt, r²SCAN+rVV10 failed our check. It missed them by 0.22 eV on average (31% of their mean), always binding too strongly, and changes between like cases by 0.22 eV (42%). The other methods' errors in the energies were 11% in rev-vdW-DF2, 34% in vdW-DF2 and 55% in RPBE (4 cases). Against the RPA on its own structures, on Cu, Ru, Mo and TiN, r²SCAN+rVV10 bound molecules more strongly by 0.42 eV on average (44%, in 38 cases), and atoms and radicals by 0.45 eV (12%, in 17). rev-vdW-DF2 did so by 21% and 13%. In 70 random cases, two searches that were at least as thorough as this one differed by over 0.05 eV in five (by up to 1.2 eV, or about 50%), and in a sixth only one of them found a minimum with the molecule whole. So a lower structure is missed in a few per cent or more. In 25 cases, 1.3 to 2 times the area moved the energy by 0.02 eV on average (1%), and 0.19 at most. On ten metallic faces two more held layers moved CO's and O's energies by 0.06 eV on average (2%), and by 0.13 at most.", "adsorption_energy_eV": {"r²SCAN+rVV10": -0.45, "rev-vdW-DF2": -0.26, "vdW-DF2": 0.22}, "agreement": "The functionals disagree on the sign, which is negative only in r²SCAN+rVV10 and rev-vdW-DF2. They span 0.67 eV, or 149% of r²SCAN+rVV10's value.", "in_r²SCAN+rVV10": {"geometry": {"about": "A bond here is a distance within 0.4 Å of the sum of two covalent radii, or 0.3 Å with H.", "binding": "Its C is bonded to 1 Cu of the surface; its N is bonded to 2 Cu of the surface.", "bonds_to_the_surface": {"adsorbate C (which had bonds to 1 N and 1 O) to surface Cu": {"ang": [1.97], "bond_index_ICOBI": [0.39]}, "adsorbate N (which had bonds to 1 C and 1 H) to surface Cu": {"ang": [2.02, 2.03], "bond_index_ICOBI": [0.22, 0.21]}}, "height_of_its_lowest_N_over_the_outermost_Cu_ang": 1.62, "its_most_changed_bonds_free_and_adsorbed_ang": {"C–N": [[1.212, 1.372]], "C–O": [[1.164, 1.2]], "N–H": [[1.005, 1.024]]}, "largest_move_in_the_slab_but_for_H_ang": {"Cu": 0.12}, "shortest_distance_to_its_periodic_images_ang": 7.96}, "parts_of_the_energy_eV": {"straining_the_slab": 0.12, "straining_the_adsorbate": 3.12, "joining_the_two_in_those_shapes": -3.69}, "rVV10's_term_within_the_whole_eV": -0.25, "bader_charges_e": {"net_on_the_adsorbate's_atoms": -0.65, "at_its_closest_bonds_before_and_after": {"adsorbate C (which had bonds to 1 N and 1 O)": [2.06, 1.32], "adsorbate N (which had bonds to 1 C and 1 H)": [-1.35, -1.21], "surface Cu": [-0.03, 0.08]}}, "dipole_of_the_free_adsorbate_debye": 2.06, "work_function_clean_and_covered_eV": [4.93, 5.2], "d_band_centre_of_the_clean_site_from_the_fermi_level_eV": {"Cu": -2.6}, "vibrations": {"about": "Harmonic and unscaled. The slab is fixed but for atoms bonded to the adsorbate (unless 6.5 or more times as heavy as their partner), so some modes are partly the slab's. The zero-point change is with all of it fixed. The adsorbed list has only modes with over 12% of their kinetic energy on the adsorbate. Modes against the surface are rough, and those under 100 cm⁻¹ aren't listed.", "free_per_cm": [3667, 2332, 1327, 823, 633, 575], "adsorbed_per_cm": [3370, 1726, 1220, 994, 750, 635, 437, 384, 276, 244, 215, 126, 123], "change_of_zero_point_energy_on_adsorption_eV": 0.04}, "other_relaxed_structures": [{"binding": "Its N is bonded to 1 Cu of the surface.", "closest_bonds": ["adsorbate N (which had bonds to 1 C and 1 H) to surface Cu, 2.17 Å"], "energy_from_the_same_zero_eV": -0.42}], "structure": {"about": "In Å, from the slab's nearest atom, with z along the outward normal.", "cell_ang": [[10.07, 0.0, 0.0], [-5.035, 8.721, 0.0], [0.0, 0.0, 27.0]], "adsorbate": ["N -1.81 -1.07 1.60", "C -0.66 -0.35 1.82", "O -0.16 -0.02 2.86", "H -2.27 -1.35 2.47"], "nearest_atoms_of_the_slab": ["Cu 0.00 0.00 0.00", "Cu -1.40 -2.29 0.05", "Cu -2.67 -0.07 0.06", "Cu -3.94 -2.28 -0.06", "Cu -1.35 2.13 -0.03", "Cu 1.17 -2.24 -0.03", "Cu 1.18 2.15 -0.03", "Cu 2.45 -0.05 -0.04", "Cu -2.60 -1.52 -2.04", "Cu -2.63 -4.44 -0.04", "Cu -5.16 -0.06 -0.04"]}}, "as_the_other_functionals_relaxed_it": {"rev-vdW-DF2": {"lattice_longer_by_percent": 1.3, "bond_from_its_C_to_Cu_ang": 1.99}, "vdW-DF2": {"lattice_longer_by_percent": 5.4, "bond_from_its_C_to_Cu_ang": 2.03}}, "orbital_levels_from_the_vacuum_eV": {"about": "An empty level within 1.2 eV of the vacuum is left out.", "r²SCAN+rVV10": {"free_adsorbate": {"highest_filled": -7.7}}}, "runs_below": "They are those on the slab with its adsorbate, and any that ran out of memory. The references' had like inputs, and are left out with their warnings. The first steps were stopped after six on purpose, which the DFT code can call a failure.", "run_times": ["relaxations with a learned potential, and not DFT (68 atoms): 23 s on one shared H100.", "search for poses with the learned potential PET-MAD-S 1.6.0 and D3 (68 atoms): 961 s on 16 vCPUs (AMD EPYC).", "r²SCAN+rVV10 first steps from several poses in the DFT code, 3 runs (68 atoms): 511 to 1,058 s each on 8 vCPUs (AMD EPYC).", "r²SCAN+rVV10 relaxation, 4 runs (68 atoms): 118 to 872 s each on 8 vCPUs (AMD EPYC).", "r²SCAN+rVV10 forces at displaced structures, for vibrations, in the DFT code (68 atoms): 2,979 s on 8 vCPUs (AMD EPYC).", "r²SCAN+rVV10 single point, 3 runs (68 atoms): 180 to 408 s each on 16 vCPUs (AMD EPYC, Intel Xeon).", "rev-vdW-DF2 relaxation (68 atoms): 308 s on 8 vCPUs (AMD EPYC).", "rev-vdW-DF2 single point (68 atoms): 103 s on 16 vCPUs (AMD EPYC).", "vdW-DF2 relaxation (68 atoms): 215 s on 8 vCPUs (AMD EPYC).", "vdW-DF2 single point (68 atoms): 101 s on 16 vCPUs (AMD EPYC)."]}